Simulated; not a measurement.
{"formula": "Si2BAs", "space_group": "I-42d", "property": "Pockels effect", "method": {"name": "r²SCAN perturbation theory for χ⁽²⁾, the Raman tensors, the Born charges and the vibrations at Γ, in a clamped cell at 0 K and at low optical frequency", "program": "The DFT code, with our own scripts for combining those by Veithen, Gonze and Ghosez's formula", "known_error": "The error of these figures isn't known, since our tests against measurement counted no such run."}, "caution": "Some of these results are doubtful; see the notes after them.", "values": {"largest_r_pm_per_V": null, "largest_n3r_pm_per_V": null, "largest_n3r_over_the_permittivity_along_the_field_pm_per_V": null}, "structure": {"cell": {"a": 5.085, "c": 10.043}, "sites": [["Si", "8d", 0.188, 0.25, 0.125], ["B", "4a", 0, 0, 0], ["As", "4b", 0, 0, 0.5]], "relaxed_in": "r²SCAN", "starting_structure": "a calculated one from the Alexandria database"}, "ground_state": {"method": "r²SCAN", "program": "dft", "energy_above_hull_meV_per_atom": 20, "magnetic_order": "none"}, "notes_on_the_results": {"notes": ["This run failed a check, so its figures are only in these notes, as calculated, and aren't given as values. In r²SCAN the gap is only 0.27 eV, under our limit of 0.3 eV, below which a response of third order may be far off. In r²SCAN the least direct gap is only 0.27 eV, under our limit of 0.7 eV, below which a response of third order depends strongly on the gap, and may not be converged. In r²SCAN the least direct gap is only 0.27 eV, under our limit of 0.3 eV, below which the response to a field may not be converged.", "The electrons' response keeps r²SCAN's own gap, which is about 0.3 eV on its k-mesh, though a mesh can miss the band edges. The cell is clamped, as above its acoustic resonances, so the part that a piezoelectric strain adds is left out.", "r in pm/V, with its electrons' and its ions' parts in brackets, and x, y and z along a, b and c: r₄₁ = +0.94 (+1.48, −0.54), r₆₃ = +0.78 (+1.36, −0.58), and symmetry gives the rest.", "The largest coefficient for any polarisation of the light and direction of the field is 1.03 pm/V, for light polarised at θ = 51° from z and φ = 45° from x, and a field at θ = 63° from z and φ = 45° from x. The clamped permittivity along that field is 12.7.", "Of that coefficient, taken as positive, the electrons give +1.66 pm/V and the ions −0.63. The ions' largest parts come from the vibrations at 711 cm⁻¹ (−0.17 pm/V, with its kinetic energy 78% on B and 22% on Si), 367 cm⁻¹ (−0.16 pm/V, with 67% on Si and 31% on As) and 625 cm⁻¹ (−0.13 pm/V, with 87% on B and 12% on Si).", "The electrons' refractive index n at low frequency is 3.366 for light polarised across c and 3.231 along it. A field E changes the refractive index n by −n³rE/2.", "The product n³r reaches 37.4 pm/V, for about the same light and field as r.", "The ratio of n³r to the clamped permittivity along the field reaches 2.99 pm/V, for light polarised at θ = 56° from z and φ = 45° from x, and a field at θ = 51° from z and φ = 45° from x. There n is 3.323, the clamped permittivity is 12.4, and r is 1.01 pm/V, of which the electrons give +1.65 pm/V and the ions −0.64. The ions' largest parts come from the vibrations at 395 cm⁻¹ (−0.15 pm/V, with its kinetic energy 86% on Si and 13% on As) and 711 cm⁻¹ (−0.14 pm/V, with 78% on B and 22% on Si).", "The remaining notes are on the crystal's structure and ground state.", "In r²SCAN, a gap as narrow as this crystal's is often half the real one, or less."]}, "run_times": {"this_property": ["r²SCAN DFPT Raman tensors and χ⁽²⁾ with their ground state (8 atoms, 5×5×5 k-mesh, 9×9×9 k-mesh for the density and further k-points of its own for the field's response): 3.3 min on 16 vCPUs (AMD EPYC).", "r²SCAN DFPT Γ-point phonons, permittivity and Born charges with their ground state (8 atoms, 288 k-points, further k-points of its own for the field's response): 55 s on 16 vCPUs (AMD EPYC).", "Together these used 67 vCPU-minutes."]}}